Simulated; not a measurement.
{"formula": "CoScCl6", "space_group": "C2", "property": "spin–orbit splittings at the band edges", "method": {"name": "r²SCAN with spin–orbit coupling", "program": "dft", "known_error": "In our tests on 11 semiconductors with no atom heavier than tellurium, r²SCAN's split-off energies were typically 5% under the measured ones (in Carrier and Wei, arXiv:cond-mat/0403409), while its gaps are usually too narrow, and its spin splittings have had only one test against measurement (Sakano et al., arXiv:1205.3005)."}, "notes": ["The bands, and so the gap, were made self-consistent with spin–orbit coupling, with no atom moved.", "Coordinates of k are in the reciprocal axes of the conventional cell.", "The remaining notes are on the crystal's structure and ground state.", "In a compound of low-spin Fe, Co or Ni without moments, the gap in r²SCAN+U+rVV10 can be too wide as well as too narrow."], "values": {"r²SCAN_gap_without_the_coupling_eV": 1.85, "r²SCAN_gap_with_the_coupling_eV": 1.84, "valence_top_at": "near k = (0.56, 0, −0.54)", "conduction_bottom_at": "near k = (0.01, 0.96, −0.5)", "valence_spin_splitting_meV": 19, "conduction_spin_splitting_meV": 1, "conduction_spin_splitting_coefficient_α_eV_Å": "under 0.05"}, "structure": {"cell": {"a": 6.061, "b": 10.476, "c": 6.095, "beta": 108.96}, "sites": [["Co", "2a", 0, 0, 0], ["Sc", "2a", 0, 0.667, 0], ["Cl", "4c", 0.2205, 0.8469, 0.2342], ["Cl", "4c", 0.2286, 0.0032, 0.7712], ["Cl", "4c", 0.2318, 0.15, 0.2319]], "relaxed_in": "r²SCAN+U+rVV10 (U = 2.3 eV on Co)", "starting_structure": "a calculated one from the Open Quantum Materials Database"}, "ground_state": {"method": "r²SCAN+U+rVV10", "program": "dft", "energy_above_hull_meV_per_atom": 69, "magnetic_order": "none"}, "notes_on_the_results": {"notes": ["Without the coupling, neither edge is a threefold level that lies clear of the other bands, so no split-off energy is given.", "Spins at the valence edge: the band's two branches lie 19 meV apart, with their spins along [1 0 −2]. The edge is a valley away from the k-points at which time reversal makes them meet, so it has no linear coefficient. Of such points the band comes nearest to the edge at the zone-boundary point k = (0.5, 0.5, −0.5), 28 meV lower, near which its branches part by 2αk, with α of 0.08 eV Å roughly along [3 −1 0] and next to nothing across it.", "Spins at the conduction edge: the band's two branches lie within 1 meV of each other. Near the zone-boundary point k = (0, 1, 0.5) they have no splitting that is linear in k, or one with a coefficient under 0.05 eV Å. The fit gives about 0.011, which is too small to be resolved here."]}, "run_times": {"this_property": ["r²SCAN single point, 2 runs (8 atoms): 11 s (6×6×6 k-mesh) and 14 s (60 k-points) on 4 vCPUs.", "r²SCAN single point with band energies, 2 runs (8 atoms, 60 k-points): 12 s (bands at 48 k-points) and 50 s (bands at 115 k-points) on 4 vCPUs.", "r²SCAN+SOC single point with band energies (8 atoms, 60 k-points, with a search for the band edges over many further k-points): 23 s on 16 vCPUs (Intel Xeon).", "Together these used 12 vCPU-minutes."]}}